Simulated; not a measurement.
{"formula": "ZnS", "space_group": "P3m1", "property": "electric field gradients and quadrupole couplings", "method": {"name": "r²SCAN", "program": "dft", "known_error": "In our tests on 74 crystals, 83 quadrupole couplings of various elements lay typically 10% from the measured ones, and within 25% four times in five, though small ones can be far off."}, "notes": ["The gradients are for atoms at rest. Vzz is the tensor's principal value of largest size. A coupling is the size of eQVzz/h, for the isotope's tabulated quadrupole moment Q (Stone, IAEA, INDC(NDS)-0833, 2021). A site's number counts its element's sites in the structure's order.", "The remaining notes are on the crystal's structure and ground state.", "The gap in r²SCAN is typically 20 to 30% too narrow, by our tests."], "values": {"sites": {"Zn1": {"Vzz_1e21_V_per_m2": 0.047, "asymmetry": 0.0, "Vzz_axis": "along c (towards a neighbouring S)", "isotope": "67Zn", "quadrupole_coupling_size_MHz": 0.14, "highest_NQR_line_MHz": 0.042}, "Zn2": {"Vzz_1e21_V_per_m2": 0.064, "asymmetry": 0.0, "Vzz_axis": "along c (towards a neighbouring S)", "isotope": "67Zn", "quadrupole_coupling_size_MHz": 0.19, "highest_NQR_line_MHz": 0.057}, "Zn3": {"Vzz_1e21_V_per_m2": 0.065, "asymmetry": 0.0, "Vzz_axis": "along c (towards a neighbouring S)", "isotope": "67Zn", "quadrupole_coupling_size_MHz": 0.191, "highest_NQR_line_MHz": 0.057}, "Zn4": {"Vzz_1e21_V_per_m2": 0.031, "asymmetry": 0.0, "Vzz_axis": "along c (towards a neighbouring S)", "isotope": "67Zn", "quadrupole_coupling_size_MHz": 0.093, "highest_NQR_line_MHz": 0.028}, "Zn5": {"Vzz_1e21_V_per_m2": 0.046, "asymmetry": 0.0, "Vzz_axis": "along c (towards a neighbouring S)", "isotope": "67Zn", "quadrupole_coupling_size_MHz": 0.137, "highest_NQR_line_MHz": 0.041}, "Zn6": {"Vzz_1e21_V_per_m2": 0.064, "asymmetry": 0.0, "Vzz_axis": "along c (towards a neighbouring S)", "isotope": "67Zn", "quadrupole_coupling_size_MHz": 0.188, "highest_NQR_line_MHz": 0.056}, "Zn7": {"Vzz_1e21_V_per_m2": 0.032, "asymmetry": 0.0, "Vzz_axis": "along c (towards a neighbouring S)", "isotope": "67Zn", "quadrupole_coupling_size_MHz": 0.094, "highest_NQR_line_MHz": 0.028}, "Zn8": {"Vzz_1e21_V_per_m2": 0.016, "asymmetry": 0.0, "Vzz_axis": "along c (towards a neighbouring S)", "isotope": "67Zn", "quadrupole_coupling_size_MHz": 0.046, "highest_NQR_line_MHz": 0.014}, "Zn9": {"Vzz_1e21_V_per_m2": -0.068, "asymmetry": 0.0, "Vzz_axis": "along c (towards a neighbouring S)", "isotope": "67Zn", "quadrupole_coupling_size_MHz": 0.2, "highest_NQR_line_MHz": 0.06}, "Zn10": {"Vzz_1e21_V_per_m2": -0.07, "asymmetry": 0.0, "Vzz_axis": "along c (towards a neighbouring S)", "isotope": "67Zn", "quadrupole_coupling_size_MHz": 0.207, "highest_NQR_line_MHz": 0.062}, "Zn11": {"Vzz_1e21_V_per_m2": 0.016, "asymmetry": 0.0, "Vzz_axis": "along c (towards a neighbouring S)", "isotope": "67Zn", "quadrupole_coupling_size_MHz": 0.046, "highest_NQR_line_MHz": 0.014}, "Zn12": {"Vzz_1e21_V_per_m2": -0.07, "asymmetry": 0.0, "Vzz_axis": "along c (towards a neighbouring S)", "isotope": "67Zn", "quadrupole_coupling_size_MHz": 0.207, "highest_NQR_line_MHz": 0.062}, "Zn13": {"Vzz_1e21_V_per_m2": 0.015, "asymmetry": 0.0, "Vzz_axis": "along c (towards a neighbouring S)", "isotope": "67Zn", "quadrupole_coupling_size_MHz": 0.043, "highest_NQR_line_MHz": 0.013}, "Zn14": {"Vzz_1e21_V_per_m2": -0.068, "asymmetry": 0.0, "Vzz_axis": "along c (towards a neighbouring S)", "isotope": "67Zn", "quadrupole_coupling_size_MHz": 0.202, "highest_NQR_line_MHz": 0.06}, "Zn15": {"Vzz_1e21_V_per_m2": -0.068, "asymmetry": 0.0, "Vzz_axis": "along c (towards a neighbouring S)", "isotope": "67Zn", "quadrupole_coupling_size_MHz": 0.202, "highest_NQR_line_MHz": 0.061}, "Zn16": {"Vzz_1e21_V_per_m2": 0.013, "asymmetry": 0.0, "Vzz_axis": "along c (towards a neighbouring S)", "isotope": "67Zn", "quadrupole_coupling_size_MHz": 0.037, "highest_NQR_line_MHz": 0.011}, "Zn17": {"Vzz_1e21_V_per_m2": -0.068, "asymmetry": 0.0, "Vzz_axis": "along c (towards a neighbouring S)", "isotope": "67Zn", "quadrupole_coupling_size_MHz": 0.202, "highest_NQR_line_MHz": 0.061}, "Zn18": {"Vzz_1e21_V_per_m2": 0.013, "asymmetry": 0.0, "Vzz_axis": "along c (towards a neighbouring S)", "isotope": "67Zn", "quadrupole_coupling_size_MHz": 0.038, "highest_NQR_line_MHz": 0.012}, "Zn19": {"Vzz_1e21_V_per_m2": 0.048, "asymmetry": 0.0, "Vzz_axis": "along c (towards a neighbouring S)", "isotope": "67Zn", "quadrupole_coupling_size_MHz": 0.141, "highest_NQR_line_MHz": 0.042}, "Zn20": {"Vzz_1e21_V_per_m2": 0.034, "asymmetry": 0.0, "Vzz_axis": "along c (towards a neighbouring S)", "isotope": "67Zn", "quadrupole_coupling_size_MHz": 0.099, "highest_NQR_line_MHz": 0.03}, "S1": {"Vzz_1e21_V_per_m2": 0.089, "asymmetry": 0.0, "isotope": "33S", "quadrupole_coupling_size_MHz": 0.15, "highest_NQR_line_MHz": 0.075}, "S2": {"Vzz_1e21_V_per_m2": 0.088, "asymmetry": 0.0, "isotope": "33S", "quadrupole_coupling_size_MHz": 0.148, "highest_NQR_line_MHz": 0.074}, "S3": {"Vzz_1e21_V_per_m2": 0.078, "asymmetry": 0.0, "isotope": "33S", "quadrupole_coupling_size_MHz": 0.131, "highest_NQR_line_MHz": 0.066}, "S4": {"Vzz_1e21_V_per_m2": 0.014, "asymmetry": 0.0, "isotope": "33S", "quadrupole_coupling_size_MHz": 0.024, "highest_NQR_line_MHz": 0.012}, "S5": {"Vzz_1e21_V_per_m2": 0.091, "asymmetry": 0.0, "isotope": "33S", "quadrupole_coupling_size_MHz": 0.152, "highest_NQR_line_MHz": 0.076}, "S6": {"Vzz_1e21_V_per_m2": 0.08, "asymmetry": 0.0, "isotope": "33S", "quadrupole_coupling_size_MHz": 0.134, "highest_NQR_line_MHz": 0.067}, "S7": {"Vzz_1e21_V_per_m2": 0.008, "asymmetry": 0.0, "isotope": "33S", "quadrupole_coupling_size_MHz": 0.013, "highest_NQR_line_MHz": 0.007}, "S8": {"Vzz_1e21_V_per_m2": 0.017, "asymmetry": 0.0, "isotope": "33S", "quadrupole_coupling_size_MHz": 0.029, "highest_NQR_line_MHz": 0.014}, "S9": {"Vzz_1e21_V_per_m2": 0.2, "asymmetry": 0.0, "isotope": "33S", "quadrupole_coupling_size_MHz": 0.342, "highest_NQR_line_MHz": 0.171}, "S10": {"Vzz_1e21_V_per_m2": 0.2, "asymmetry": 0.0, "isotope": "33S", "quadrupole_coupling_size_MHz": 0.339, "highest_NQR_line_MHz": 0.169}, "S11": {"Vzz_1e21_V_per_m2": 0.0}, "S12": {"Vzz_1e21_V_per_m2": 0.2, "asymmetry": 0.0, "isotope": "33S", "quadrupole_coupling_size_MHz": 0.342, "highest_NQR_line_MHz": 0.171}, "S13": {"Vzz_1e21_V_per_m2": 0.007, "asymmetry": 0.0, "isotope": "33S", "quadrupole_coupling_size_MHz": 0.012, "highest_NQR_line_MHz": 0.006}, "S14": {"Vzz_1e21_V_per_m2": 0.2, "asymmetry": 0.0, "isotope": "33S", "quadrupole_coupling_size_MHz": 0.343, "highest_NQR_line_MHz": 0.172}, "S15": {"Vzz_1e21_V_per_m2": 0.2, "asymmetry": 0.0, "isotope": "33S", "quadrupole_coupling_size_MHz": 0.342, "highest_NQR_line_MHz": 0.171}, "S16": {"Vzz_1e21_V_per_m2": 0.0}, "S17": {"Vzz_1e21_V_per_m2": 0.2, "asymmetry": 0.0, "isotope": "33S", "quadrupole_coupling_size_MHz": 0.34, "highest_NQR_line_MHz": 0.17}, "S18": {"Vzz_1e21_V_per_m2": 0.007, "asymmetry": 0.0, "isotope": "33S", "quadrupole_coupling_size_MHz": 0.012, "highest_NQR_line_MHz": 0.006}, "S19": {"Vzz_1e21_V_per_m2": 0.017, "asymmetry": 0.0, "isotope": "33S", "quadrupole_coupling_size_MHz": 0.029, "highest_NQR_line_MHz": 0.014}, "S20": {"Vzz_1e21_V_per_m2": 0.083, "asymmetry": 0.0, "isotope": "33S", "quadrupole_coupling_size_MHz": 0.139, "highest_NQR_line_MHz": 0.069}}}, "structure": {"cell": {"a": 3.81, "c": 62.287}, "sites": [["Zn", "1a", 0, 0, 0], ["Zn", "1a", 0, 0, 0.1001], ["Zn", "1a", 0, 0, 0.2001], ["Zn", "1a", 0, 0, 0.3002], ["Zn", "1a", 0, 0, 0.45], ["Zn", "1a", 0, 0, 0.5501], ["Zn", "1a", 0, 0, 0.6502], ["Zn", "1a", 0, 0, 0.8], ["Zn", "1b", "1/3", "2/3", 0.05], ["Zn", "1b", "1/3", "2/3", 0.2501], ["Zn", "1b", "1/3", "2/3", 0.4001], ["Zn", "1b", "1/3", "2/3", 0.6001], ["Zn", "1b", "1/3", "2/3", 0.7501], ["Zn", "1b", "1/3", "2/3", 0.9], ["Zn", "1c", "2/3", "1/3", 0.1501], ["Zn", "1c", "2/3", "1/3", 0.3501], ["Zn", "1c", "2/3", "1/3", 0.5001], ["Zn", "1c", "2/3", "1/3", 0.7001], ["Zn", "1c", "2/3", "1/3", 0.85], ["Zn", "1c", "2/3", "1/3", 0.9501], ["S", "1a", 0, 0, 0.0626], ["S", "1a", 0, 0, 0.1627], ["S", "1a", 0, 0, 0.2627], ["S", "1a", 0, 0, 0.4126], ["S", "1a", 0, 0, 0.5126], ["S", "1a", 0, 0, 0.6127], ["S", "1a", 0, 0, 0.7626], ["S", "1a", 0, 0, 0.9625], ["S", "1b", "1/3", "2/3", 0.0125], ["S", "1b", "1/3", "2/3", 0.2126], ["S", "1b", "1/3", "2/3", 0.3626], ["S", "1b", "1/3", "2/3", 0.5626], ["S", "1b", "1/3", "2/3", 0.7126], ["S", "1b", "1/3", "2/3", 0.8625], ["S", "1c", "2/3", "1/3", 0.1126], ["S", "1c", "2/3", "1/3", 0.3127], ["S", "1c", "2/3", "1/3", 0.4625], ["S", "1c", "2/3", "1/3", 0.6626], ["S", "1c", "2/3", "1/3", 0.8125], ["S", "1c", "2/3", "1/3", 0.9126]], "relaxed_in": "r²SCAN", "starting_structure": "a calculated one from the Materials Project"}, "ground_state": {"method": "r²SCAN", "program": "dft", "energy_above_hull_meV_per_atom": 0, "magnetic_order": "none"}, "notes_on_the_results": {"notes": ["At S11 and S16, Vzz is under 0.005 in size, and is counted as zero."]}, "run_times": {"this_property": ["r²SCAN single point with electric field gradients (40 atoms, 100 k-points): 25 s on 16 vCPUs (AMD EPYC)."]}}